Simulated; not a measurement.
{"formula": "TiNi12Al3", "space_group": "P4/mmm", "property": "orbital make-up of the electronic states", "method": {"name": "r²SCAN, with Löwdin's projections of the states", "program": "our DFT code", "known_error": "In our tests on 61 crystals, our DFT code and VASP agreed within 0.05 eV on a centre and 1 point on a share nine times in ten, but another choice of orbitals often changes a share by 10 to 60% of itself, and typically moves a centre by 0.1 eV, or by 0.3 for an early metal's d and 0.7 for a metal's p."}, "notes": ["Our DFT code projects the states on free atoms' orbitals, made orthogonal by Löwdin's method, and our own script averages over energy, so counts and shares are approximate.", "A shell's centre is the mean energy of the middle 80% of its filled states, over all its element's atoms, and its marks are the means around their 10% and 90% points. Its count includes its share of the bonds, so a formally empty shell has one too.", "Energies are from the Fermi level, and states are counted down to −12 eV, or −17 for Ti 3d and Al 3p. A shell may have gaps between its marks, so its centre is a mean and needn't be a level. Weight in a distant band can pull a mark far out, and the centre too.", "Densities of states are of both spins, and are converged to about 5%, except beside narrow peaks and in dips. Those at the Fermi level are averaged over about 0.1 eV, so beside a steep edge they take in its tail.", "The rest of the states lies in shells that aren't named, such as most elements' outer s, or in no orbital, as between the atoms. Most metals' empty p shells aren't projected on, so their neighbours' counts and shares take in part of that weight."], "caution": "The crystal's structure or ground state is in some doubt; see the notes after the results.", "values": {"filled_shells": {"Ti 3d": {"electrons_per_atom": 3.0, "centre_eV": -2.77, "lower_mark_eV": -4.7, "upper_mark_eV": -0.9}, "Ni 3d": {"electrons_per_atom": 8.9, "centre_eV": -2.09, "lower_mark_eV": -3.9, "upper_mark_eV": -0.7}, "Al 3p": {"electrons_per_atom": 2.4, "centre_eV": -4.36, "lower_mark_eV": -7.4, "upper_mark_eV": -1.7}}, "states_at_the_fermi_level_per_eV_per_atom": 0.58, "mean_states_per_eV_per_atom_in_ranges_from_the_fermi_level": {"−1.5 to 0 eV": 1.75, "−0.3 to 0 eV": 0.52, "0 to 0.3 eV": 0.55, "0 to 1.5 eV": 0.52}, "shares_at_the_fermi_level_percent": {"Ni 3d": 85, "Al 3p": 4, "Ti 3d": 2, "the rest": 9}, "states_at_the_fermi_level_per_eV_per_atom_of_its_element": {"Ti 3d": 0.23, "Ni 3d": 0.66, "Al 3p": 0.12}}, "structure": {"cell": {"a": 3.544, "c": 14.081}, "sites": [["Ti", "1a", 0, 0, 0], ["Ni", "1c", 0.5, 0.5, 0], ["Ni", "1d", 0.5, 0.5, 0.5], ["Ni", "2h", 0.5, 0.5, 0.2514], ["Ni", "4i", 0, 0.5, 0.1272], ["Ni", "4i", 0, 0.5, 0.3756], ["Al", "1b", 0, 0, 0.5], ["Al", "2g", 0, 0, 0.2523]], "relaxed_in": "r²SCAN", "starting_structure": "a calculated one, made by putting other elements into a structure from the Materials Project or the Crystallography Open Database and relaxing it with the learned potential PET-OMat"}, "ground_state": {"method": "r²SCAN", "program": "our DFT code", "energy_above_hull_meV_per_atom": 0, "magnetic_order": "ferromagnetic", "kind_of_order_is_decided_in_this_method": false}, "notes_on_the_results": {"notes": ["Within 1.5 eV of the Fermi level the density of states, per eV and atom and averaged over about 0.1 eV, is highest (2.83) at −1.35 eV. Within 1.5 eV of the Fermi level it is lowest (0.21) at +0.50 eV.", "The remaining notes are on the crystal's structure and ground state.", "The magnetic order is undecided, since the lowest states are too close to rank with confidence. DFT often gives a metal weak moments that the real one lacks, so this one's may not be real."]}, "run_times": {"this_property": ["Our DFT code, r²SCAN single point with density of states (16 atoms, 300 k-points, 1,805-point k-mesh for the density of states, spin-polarised): 67 s on 16 vCPUs (AMD EPYC)."]}}